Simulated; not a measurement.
{"formula": "InSn2Bi", "space_group": "P4/mmm", "property": "Mössbauer parameters", "of": {"nucleus": "119Sn"}, "method": {"name": "r²SCAN+rVV10", "program": "dft", "known_error": "In our tests its isomer shifts missed 27 measured ones by 0.12 mm/s on average, and its splittings were typically a quarter off, and too large for tin(II)."}, "notes": ["The parameters are for atoms at rest. Velocities are for the γ ray of 23.87 keV. The splitting has the sign of eQVzz, for the excited level's tabulated quadrupole moment Q of −132 mb (Stone, IAEA, INDC(NDS)-0833, 2021).", "The isomer shift is against CaSnO₃ or SnO₂, from the density at the nucleus by a straight line that is fitted to the measured shifts of 27 sites. How well it ranks similar crystals hasn't been tested.", "Spin–orbit coupling is left out, which can move the gradients at and beside In, Sn and Bi. In our tests it moved some heavy elements' by next to nothing, and Bi's in Bi₂Se₃ by over half.", "Where the asymmetry is near 1, the signs and Vzz's axis say little."], "caution": "The crystal's structure or ground state is in some doubt; see the notes after the results.", "values": {"sites": {"Sn": {"isomer_shift_mm_per_s": 3.02, "quadrupole_splitting_mm_per_s": 0.2, "Vzz_1e21_V_per_m2": -2.11, "asymmetry": 0.9, "Vzz_axis": "at right angles to c"}}}, "structure": {"cell": {"a": 4.809, "c": 4.833}, "sites": [["In", "1a", 0, 0, 0], ["Sn", "2e", 0, 0.5, 0.5], ["Bi", "1c", 0.5, 0.5, 0]], "relaxed_in": "r²SCAN+rVV10", "starting_structure": "a calculated one from the Alexandria database"}, "ground_state": {"method": "r²SCAN+rVV10", "program": "dft", "energy_above_hull_meV_per_atom": 162, "magnetic_order": "none"}, "notes_on_the_results": {"notes": ["By Löwdin's projections, Sn's valence shell holds 1.71 s and 2.22 p electrons, of which the p orbital along the axis of Vzz holds 0.76 electrons, and the two across it 0.73 each on average. These counts move charge from anions to cations, so they compare only between sites with like neighbours, and to about 0.03 electron. In our tests an imbalance of under 0.2 electron followed the gradient poorly. In a few test crystals an s electron was worth about +3.6 mm/s of shift, and a p electron −0.4.", "The remaining notes are on the crystal's structure and ground state.", "The crystal's relaxation moved far from the starting structure."]}, "run_times": {"this_property": ["r²SCAN+rVV10 single point with electric field gradients, 2 runs (4 atoms): 9 s (3,528 k-points) and 16 s (9,248 k-points) on 16 vCPUs (AMD EPYC).", "r²SCAN+rVV10 single point (4 atoms, 1,936 k-points): 20 s on 4 vCPUs (AMD EPYC).", "Together these used 8.0 vCPU-minutes."]}}